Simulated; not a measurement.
{"formula": "Mg10Ag3Au3", "space_group": "P-62m", "property": "plasma frequency and Fermi velocity", "method": {"name": "r²SCAN", "program": "The DFT code and BoltzTraP2 26.3.1", "known_error": "In our tests on 28 metals, its plasma frequencies missed the measured ones by 13% in the median and were mostly too high, most of all in the magnets Fe and FeSn, at 1.7 and 2.6 times the measured."}, "notes": ["BoltzTraP2 interpolated the bands from 2592 irreducible k-points. The sums over the Fermi surface are at 300 K, without spin–orbit coupling. The plasma frequency is Drude's, unscreened. All electrons are taken to have one mean free path λ, which isn't calculated. Correlations that make electrons heavier are left out."], "structure": {"cell": {"a": 8.008, "c": 5.576}, "sites": [["Mg", "3f", 0.2479, 0, 0], ["Mg", "3g", 0.7471, 0, 0.5], ["Mg", "4h", "1/3", "2/3", 0.2534], ["Ag", "3f", 0.6035, 0, 0], ["Au", "3g", 0.391, 0, 0.5]], "relaxed_in": "r²SCAN", "starting_structure": "a calculated one from the Alexandria database"}, "values": {"plasma_frequency_eV": 5.11, "rms_fermi_velocity_1e5_m_per_s": 7.89, "resistivity_times_mean_free_path_1e-16_ohm_m2": 16.2, "lowest_plasma_frequency_eV": 4.67, "highest_plasma_frequency_eV": 5.9, "resistivity_times_mean_free_path_along_best_axis_1e-16_ohm_m2": 12.8, "resistivity_times_mean_free_path_along_worst_axis_1e-16_ohm_m2": 18.7}, "ground_state": {"method": "r²SCAN", "program": "dft", "energy_above_hull_meV_per_atom": 44, "magnetic_order": "none"}, "notes_on_the_results": {"notes": ["The plasma frequency is 4.67 eV in the ab plane and 5.90 along c, with a root mean square of 5.11. On their own k-mesh, these sums have 0.31 states per eV and atom at the Fermi level.", "The resistivity times λ is 18.7 × 10⁻¹⁶ Ω m² in the ab plane and 12.8 along c, with a harmonic mean of 16.2."]}, "run_times": {"this_property": ["r²SCAN single point with band energies, 14 runs (16 atoms, 175 k-points): from 18 s (bands at 171 k-points) to 2.4 min (bands at 320 k-points) on 16 vCPUs, summing to 14 min.", "BoltzTraP2, band interpolation and Boltzmann transport, 6 runs (16 atoms): from 6 s (8 bands, 35 irreducible k-points) to 71 s (8 bands, 2,592 irreducible k-points) on 4 vCPUs (AMD EPYC), summing to 2.1 min.", "Together these used 3.9 vCPU-hours."]}}